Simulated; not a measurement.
{"formula": "Cs2AgInCl6", "space_group": "Fm-3m", "property": "the gap and the moments in HISS, a hybrid with two range separations", "method": {"name": "a middle-range hybrid, starting from the crystal as relaxed in r²SCAN+rVV10", "program": "dft", "run_in": "HISS", "in_general": "HISS has exact exchange only at middle range (Lucero et al., 2012). Spin–orbit coupling and zero-point motion are left out. Allowing for those, in our tests it usually beat HSE06 in main-group semiconductors above 1.5 eV (tetrahedral ones mostly within 0.3), copper and silver halides, and wide-gap ionic crystals, though there it stays too narrow. Narrower gaps were too wide, and transition-metal oxides' by up to 3 eV. The DFT code gives the levels and the moments, and our own scripts find the band edges among them.", "caveats": ["The authors of HISS fitted its three parameters partly to the band gaps of a small set of solids, and this crystal may have been among them."]}, "notes": ["The DFT code calculated the crystal as relaxed in r²SCAN+rVV10, with no atom moved, in HISS, which has exact exchange only at middle range, on PBE: at most 36%, where two electrons are 0.8 Å apart, and none where they meet or are far apart."], "values": {"band_gap_by_HISS_in_eV": 3.03, "excess_of_the_least_direct_gap_over_the_band_gap_by_HISS_in_eV": 0}, "structure": {"cell": {"a": 10.423}, "sites": [["Cs", "8c", 0.25, 0.25, 0.25], ["Ag", "4a", 0, 0, 0], ["In", "4b", 0.5, 0.5, 0.5], ["Cl", "24e", 0.2576, 0, 0]], "relaxed_in": "r²SCAN+rVV10", "starting_structure": "a measured one from the Crystallography Open Database"}, "notes_on_the_results": {"notes": ["Band gap (HISS): 3.03 eV, direct, at Γ. r²SCAN+rVV10's own gap is 1.54 eV, and direct."]}, "run_times": {"this_calculation": ["HISS single point with band energies (10 atoms, 3×3×3 k-mesh, bands at 2 k-points): 39 s on 16 vCPUs (Intel Xeon)."]}}